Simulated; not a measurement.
{"formula": "Ti2Ni3Rh3", "space_group": "Pmmm", "property": "plasma frequency and Fermi velocity", "method": {"name": "r²SCAN", "program": "The DFT code and BoltzTraP2 26.3.1", "known_error": "In our tests on 28 metals, its plasma frequencies missed the measured ones by 13% in the median and were mostly too high, most of all in the magnets Fe and FeSn, at 1.7 and 2.6 times the measured."}, "notes": ["BoltzTraP2 interpolated the bands from 810 irreducible k-points. The sums over the Fermi surface are at 300 K, without spin–orbit coupling. The plasma frequency is Drude's, unscreened. All electrons are taken to have one mean free path λ, which isn't calculated. Correlations that make electrons heavier are left out.", "These are the figures of the magnetic order that is given, and can change much with that order.", "The remaining notes are on the crystal's structure and ground state.", "r²SCAN can give a metal moments that are too large, or that the real one lacks, and can choose the wrong order."], "values": {"plasma_frequency_eV": 3.96, "rms_fermi_velocity_1e5_m_per_s": 4.11, "resistivity_times_mean_free_path_1e-16_ohm_m2": 14.0, "lowest_plasma_frequency_eV": 3.25, "highest_plasma_frequency_eV": 4.47, "resistivity_times_mean_free_path_along_best_axis_1e-16_ohm_m2": 11.0, "resistivity_times_mean_free_path_along_worst_axis_1e-16_ohm_m2": 22.2, "spin_polarisation_of_current_percent": -17}, "structure": {"cell": {"a": 3.736, "b": 3.808, "c": 7.198}, "sites": [["Ti", "2q", 0, 0, 0.2489], ["Ni", "1e", 0, 0.5, 0], ["Ni", "2t", 0.5, 0.5, 0.2444], ["Rh", "1b", 0.5, 0, 0], ["Rh", "1d", 0.5, 0, 0.5], ["Rh", "1g", 0, 0.5, 0.5]], "relaxed_in": "r²SCAN", "starting_structure": "a calculated one from the Alexandria database"}, "ground_state": {"method": "r²SCAN", "program": "dft", "energy_above_hull_meV_per_atom": 5, "magnetic_order": "ferromagnetic"}, "notes_on_the_results": {"notes": ["The plasma frequency is 4.47 eV along b, 4.05 along a and 3.25 along c, with a root mean square of 3.96.", "The resistivity times λ is 11.0 × 10⁻¹⁶ Ω m² along b, 12.6 along a and 22.2 along c, with a harmonic mean of 14.0.", "The mean plasma frequency is 2.55 eV for the majority spin and 3.02 eV for the minority spin, which add in squares. In these sums the two spins have 0.18 and 0.28 states per eV and atom, with root-mean-square velocities of 4.27 and 4.00 × 10⁵ m/s. With one relaxation time, the current's spin polarisation is 17%, in favour of the minority spin."]}, "run_times": {"this_property": ["r²SCAN single point with band energies, 6 runs (8 atoms, 810 k-points, spin-polarised): from 17 s (bands at 135 k-points) to 26 s (bands at 320 k-points) on 16 vCPUs (AMD EPYC), summing to 2.1 min.", "BoltzTraP2, band interpolation and Boltzmann transport, 3 runs (8 atoms, 15 bands): from 6 s (135 irreducible k-points) to 12 s (810 irreducible k-points) on 4 vCPUs (AMD EPYC), summing to 27 s.", "Together these used 36 vCPU-minutes."]}}